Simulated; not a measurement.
{"formula": "Pt5Se4", "space_group": "P2_1/c", "property": "surface energy and work function", "of": {"face": "(1 0 -1)", "termination": "Se, with Pt at 0.25 Å, Se at 0.88 Å and Pt at 1.97 Å beneath it as cut"}, "method": {"name": "r²SCAN on a slab", "program": "dft", "known_error": "In our r²SCAN tests, work functions were 0.2 eV too low on average and up to 0.7 (37 faces of 16 crystals), and five elements' mean surface energies within 21% of measurement; compounds' are untested."}, "notes": ["The surface stress is rough: in our test on one face of a metal, it went from 0.8 to 1.9 N/m with the mesh and the thickness.", "The cut isn't flat, but goes round some atoms.", "The cut breaks 14.6 Pt–Se (2.50 to 2.63 Å) and 3.6 Pt–Pt (2.74 Å) bonds per nm², for the two new faces together.", "The slab is bare and stoichiometric. A learned potential (PET-OMat) chose its cut and starting positions, from which r²SCAN relaxed it. A reconstruction may have been missed, and no other thickness was tried.", "The values leave out spin–orbit coupling."], "values": {"surface_energy_J_per_m2": 0.87, "work_function_eV": 5.46, "tensile_surface_stress_averaged_over_directions_N_per_m": 1.1, "outer_atoms_move_out_from_slab_middle_A": {"Se": -0.1}}, "structure": {"cell": {"a": 6.622, "b": 4.648, "c": 11.21, "beta": 101.6}, "sites": [["Pt", "2a", 0, 0, 0], ["Pt", "4e", 0.2232, 0.1616, 0.673], ["Pt", "4e", 0.3315, 0.6684, 0.0023], ["Se", "4e", 0.0887, 0.135, 0.3622], ["Se", "4e", 0.4861, 0.5399, 0.3559]], "relaxed_in": "r²SCAN", "starting_structure": "a measured one from the Crystallography Open Database", "slab": {"atoms": 36, "thickness_A": 12.3, "surface_cell": {"a": 4.65, "b": 11.82, "gamma": 90.0}}}, "ground_state": {"method": "r²SCAN", "program": "dft", "energy_above_hull_meV_per_atom": 0, "magnetic_order": "none"}, "run_times": {"this_property": ["The learned potential PET-OMat, first guess at the structure, which DFT may not use (18 atoms): 8 s on 4 vCPUs (Intel Xeon).", "The learned potential PET-OMat, screening and relaxations of candidate slabs, 3 runs (at most 112 atoms): from 70 s (1 face) to 5.5 min (14 faces) on 16 vCPUs (AMD EPYC), summing to 7.9 min.", "r²SCAN relaxation in a fixed cell, 3 runs (cell with vacuum): from 32 s (18 atoms, 48 k-points, 5 steps) to 1.9 min (36 atoms, 32 k-points, 6 steps) on 16 vCPUs (AMD EPYC), summing to 3.6 min.", "r²SCAN single point, 2 runs (18 atoms): 89 s (648 k-points) and 3.1 min (108 k-points, cell with vacuum) on 4 vCPUs.", "r²SCAN single point, 4 runs: from 37 s (18 atoms, 660 k-points) to 65 s (36 atoms, 60 k-points, cell with vacuum) on 16 vCPUs (AMD EPYC), summing to 3.5 min.", "Together these used 4.3 vCPU-hours.", "These runs were for 3 cuts of its faces together."]}}